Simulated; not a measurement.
{"formula": "K2PtBr4", "space_group": "P4/mmm", "property": "band gap under pressure", "method": {"name": "r²SCAN+rVV10, from cells of slightly less and more volume with the shape and atoms relaxed, at 0 K", "program": "dft", "known_error": "In our tests of r²SCAN on nine mostly stiff crystals without moments, the gap's dE/d ln V was on average 1.0 eV from the measured one and its dE/dP 7 meV per GPa, though a soft crystal's error per GPa can be many times that."}, "notes": ["The slopes leave out spin–orbit coupling, which can change them.", "The remaining notes are on the crystal's structure and ground state.", "In our tests on compounds of Rh, Ir, Pd, Pt or Au with oxygen or a halogen, the gap in r²SCAN+rVV10 was typically 30 to 50% narrower than HSE06's, which may itself be too wide.", "With spin–orbit coupling a gap in r²SCAN+rVV10 is usually too narrow, so it needn't be nearer the real one than the gap without."], "structure": {"cell": {"a": 7.329, "c": 4.235}, "sites": [["K", "2e", 0, 0.5, 0.5], ["Pt", "1a", 0, 0, 0], ["Br", "4j", 0.2364, 0.2364, 0]], "relaxed_in": "r²SCAN+rVV10", "starting_structure": "a calculated one from the Materials Project"}, "values": {"gap_slope_with_pressure_meV_per_GPa": -93.1, "gap_slope_with_log_volume_eV": 1.41, "least_direct_gap_slope_with_log_volume_eV": 1.29, "hydrostatic_bulk_modulus_GPa": 15.1}, "ground_state": {"method": "r²SCAN+rVV10", "program": "dft", "energy_above_hull_meV_per_atom": 36, "band_gap_eV": 1.65, "band_gap_with_spin_orbit_eV": 1.41, "magnetic_order": "none"}, "notes_on_the_results": {"notes": ["With 2% less and more volume (steps of 0.02 in ln V), and the shape and atoms relaxed, the pressure changes by +0.33 and −0.28 GPa, which is a bulk modulus of 15.1 GPa. Each 1% of volume changes a by 0.28% and c by 0.43%.", "The r²SCAN+rVV10 gap changes by −27 meV when squeezed and by +29 meV when stretched, so dE/d ln V is 1.41 eV and dE/dP is −93.1 meV per GPa.", "The least direct gap changes by −25 meV when squeezed and by +27 meV when stretched, so its dE/d ln V is 1.29 eV and its dE/dP is −85.3 meV per GPa."]}, "run_times": {"this_property": ["r²SCAN+rVV10 relaxation in a fixed cell, 5 runs (7 atoms, 160 k-points): from 5 s (1 step) to 9 s (3 steps) on 16 vCPUs (AMD EPYC), summing to 35 s.", "r²SCAN+rVV10 relaxation in a fixed cell, 2 runs (7 atoms, 160 k-points, 2 steps): 14 to 16 s each on 4 vCPUs (AMD EPYC).", "r²SCAN+rVV10 single point with band energies, 3 runs (7 atoms, bands at 27 k-points): from 11 s to 12 s (both of those: 48 k-points) on 4 vCPUs (AMD EPYC), summing to 34 s.", "Together these used 14 vCPU-minutes."]}}